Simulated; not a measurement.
{"formula": "Cd3In2Br8", "space_group": "C2/m", "property": "band gap", "method": {"name": "HSE06, without phonons or spin–orbit coupling, but for the values that name the coupling", "program": "dft", "known_error": "In our tests on 31 oxides and halides of Zn, Cd, Ga, In, Ge, Sn or Sb, HSE06's gap was nearly always narrower than the measured one, by 0.55 eV on average."}, "notes": ["HSE06's band edges were sought on its k-mesh, at points where the ground state's bands lie at or near their edges, and where its own levels pointed to a narrower gap. So a place that symmetry doesn't fix is usually taken from those bands, and is only rough.", "Coordinates of k are in the reciprocal axes of the conventional cell."], "values": {"band_gap_eV": 3.04, "gap_type": "indirect", "valence_top_at": "near k = (1, 0.33, 0)", "conduction_bottom_at": "zone-boundary point k = (1, 0, 0)", "least_direct_gap_eV": 3.13, "least_direct_gap_at": "zone-boundary point k = (1, 0, 0)", "band_gap_with_spin_orbit_eV": 3.02}, "structure": {"cell": {"a": 15.852, "b": 8.038, "c": 7.057, "beta": 107.34}, "sites": [["Cd", "2a", 0, 0, 0], ["Cd", "4h", 0, 0.2586, 0.5], ["In", "4i", 0.2643, 0, 0.8351], ["Br", "4i", 0.103, 0, 0.4019], ["Br", "4i", 0.3877, 0, 0.5554], ["Br", "8j", 0.1005, 0.2414, 0.8957]], "relaxed_in": "r²SCAN+rVV10", "starting_structure": "a calculated one from the Alexandria database"}, "ground_state": {"method": "r²SCAN+rVV10", "program": "dft", "energy_above_hull_meV_per_atom": 47, "band_gap_eV": 2.57, "magnetic_order": "none"}, "notes_on_the_results": {"notes": ["At their nearest, the two edges' k-points lie 0.26 Å⁻¹ apart.", "The gap with spin–orbit coupling is HSE06's, less the 0.02 eV that the coupling takes from the gap in r²SCAN on this structure."]}, "run_times": {"this_property": ["HSE06 single point with band energies (13 atoms, 30 k-points, bands at 7 k-points): 21 s on 16 vCPUs (AMD EPYC).", "r²SCAN single point, 2 runs (13 atoms): 10 s (24 k-points) and 28 s (100 k-points) on 4 vCPUs (Intel Xeon).", "r²SCAN single point with band energies (13 atoms, 24 k-points, bands at 78 k-points): 15 s on 16 vCPUs (Intel Xeon).", "r²SCAN single point with band energies (13 atoms, 24 k-points, bands at 26 k-points): 10 s on 4 vCPUs (Intel Xeon).", "r²SCAN+SOC single point with band energies (13 atoms, 24 k-points, with a search for the band edges over many further k-points): 25 s on 16 vCPUs (Intel Xeon).", "Together these used 19 vCPU-minutes.", "Of these, the runs added for a study of the band edges with spin–orbit coupling (methods run: r²SCAN, r²SCAN+SOC) used 14 vCPU-minutes.", "A calculation may also rest on runs that weren't added for it."]}}